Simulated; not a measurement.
{"formula": "LaNi4Au", "space_group": "F-43m", "property": "magnetic ground state among collinear orders", "method": {"name": "r²SCAN", "program": "dft", "known_error": "On metals of V to Ni other than oxides and halides in our tests, it told rightly whether a magnet has a net moment or is an antiferromagnet in 82 of 96, made strong magnets' net moments 14% too large on average, and gave moments to 13 of 22 that have no magnetic order. Its competing phases and elements may have used any of our builds. Put on one zero, their energies agreed within 0.13 meV per atom in nine of ten, but about one magnetic run in fifty ended in another state."}, "notes": ["The moments are spins alone, and a site's is that within a sphere whose radius is about 0.4 of its atom's shortest bond.", "The values with spin–orbit coupling rest on a further run, with no atom moved and the spins started along c. All the others leave it out.", "Moments that are too large can reverse the polarisation's sign, as they do in iron.", "In our tests r²SCAN made most magnetic metals' net moments too large, a few by over half. A weak moment can be several times too large, and even a large one may not be real."], "caution": "Some of these results are doubtful; see the notes after them.", "values": {"magnetic_order": "ferromagnetic", "kind_of_order_is_decided_in_this_method": true, "net_moment_μB_per_formula_unit": 1.49, "magnetisation_T": 0.2, "site_moments_μB": {"La": -0.08, "Ni": 0.46}, "spin_polarisation_at_fermi_level_percent": -72, "with_spin_orbit": {"sizes_of_spin_moments_μB": {"Ni": 0.48}, "net_spin_moment_μB_per_formula_unit": 1.61}, "without_it_on_the_same_k_points": {"sizes_of_spin_moments_μB": {"Ni": 0.48}, "net_spin_moment_μB_per_formula_unit": 1.62}, "list_of_orders": [{"order": "parallel spins", "energy_meV_per_magnetic_atom": 0}, {"order": "spins opposed in none of the Ni–Ni pairs at 2.53 Å and half at 4.34 Å (0.4 μB on only 3/4 of the Ni)", "energy_meV_per_magnetic_atom": 7.6}, {"order": "no moments", "energy_meV_per_magnetic_atom": 8.4}, {"order": "spins opposed in 2/3 of the Ni–Ni pairs at 2.53 Å and 2/3 at 4.34 Å (0.3 μB on Ni)", "energy_meV_per_magnetic_atom": 10.4}]}, "structure": {"cell": {"a": 7.088}, "sites": [["La", "4a", 0, 0, 0], ["Ni", "16e", 0.6236, 0.6236, 0.6236], ["Au", "4c", 0.25, 0.25, 0.25]], "relaxed_in": "r²SCAN", "starting_structure": "a calculated one from the Alexandria database"}, "ground_state": {"method": "r²SCAN", "program": "dft", "energy_above_hull_meV_per_atom": 114}, "notes_on_the_results": {"notes": ["By their coarse meshes of k-points, the list's energies can be several meV off.", "The polarisation is averaged over about 0.1 eV, and is negative since it favours the minority spin.", "Another structure of this formula, one built by analogy with a form of LaNi₄Cu, in space group P-6m2, lies 37 meV per atom below the crystal.", "DFT often gives a metal weak moments that the real one lacks, so this one's may not be real.", "This is the lowest state found from eight collinear starts. The list's distances and energies, per Ni, are from rougher runs with fewer k-points, on the structure relaxed from parallel spins."]}}